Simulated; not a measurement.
{"molecule": "La(NH2)3", "what": "The cross section and rate for the ionisation of triamidolanthanum by electrons, with its polarisability, in the gas", "formula": "H6LaN3", "ligands": {"NH2": "amido"}, "about": "Each species is calculated as one molecule in vacuum, in its lowest form found. Molecules are chosen to fill series, and some have never been made.", "series": ["The ions of M(NH2)3, in the gas", "The ions of LaX3, in the gas", "The ions of LaH₃₋ₙ(NH2)ₙ, in the gas", "The ions of LaEt₃₋ₙ(NH2)ₙ, in the gas", "The ions of LaBr₃₋ₙ(NH2)ₙ, in the gas", "The ions of La(NH2)ₙ, in the gas", "The ions of La(NH2)₃₋ₙ(NMe2)ₙ, in the gas", "The ions of La(NH2)₃₋ₙ(OEt)ₙ, in the gas"], "method": {"structure": "The lowest form found of the neutral, a singlet, from starts that the learned potential OrbMol-v2 proposed. It was relaxed in ωB97X-D3(BJ), in PySCF.", "cross_section": "The binary-encounter-Bethe (BEB) model of Kim and Rudd (Phys. Rev. A 50, 3954), a formula with no fitted constant, on the binding and kinetic energies of Hartree–Fock orbitals from PySCF 2.15.1. Those are in def2-TZVP. The level with the largest share (100%) of the orbital that ωB97X-D3(BJ)'s ion lacks is moved to ωB97M-V's vertical ionisation energy, as is any that lies above that, and the others keep Hartree–Fock's energies, which are often too deep. The rates depend strongly on those levels, so they're rougher than the peak. It's the total over all the ions that a collision gives, but leaves out excitation followed by autoionisation. Orbitals of like energies are listed together. Atoms beyond Ne have that basis uncontracted, and SBKJC core potentials, after Huo and Kim (Chem. Phys. Lett. 319, 576). Ionisation from those cores is left out.", "on_G₀W₀'s_levels": "The same sum, on ωB97X-D3(BJ)'s orbitals in that basis, with their binding energies from PySCF's G₀W₀ (density-fitted, by analytic continuation), and with no level moved. Each estimates a band of the photoelectron spectrum, without spin–orbit coupling, though beyond about 20 eV a real band often breaks up into satellites. Levels that DFT puts deeper than 40 eV only keep DFT's energies, and are marked so. A level's make-up is Löwdin's, in the free atoms' orbitals.", "dipole_and_polarisability": "ωB97M-V without its VV10 term, in PySCF, with all electrons in x2c-TZVPPall and diffuse functions. The polarisability is the electronic part alone, from the dipole in small static fields."}, "checks_against_measurements": ["On 1 measured peak cross section of a transition metal's compound, BEB on Hartree–Fock's levels is off by 0.30 Å² (2.0%), but that is too few to judge. BEB on G₀W₀'s levels is off by 9.7%.", "The rates, and the cross sections away from the peak, aren't checked.", "On 23 measured first photoelectron bands of transition metals' compounds (mostly closed shells), G₀W₀ is off by a mean of 0.25 eV (2.6%) and at most 0.7 eV, which passes the limit of 5% that was set beforehand. Their deeper levels aren't checked.", "On 16 measured polarisabilities (of hydrides, halides, three metallocenes and OsO4), ωB97M-V is off by a mean of 0.31 Å³ (3.6%), which passes the limit of 6% that was set beforehand, as do its trends. It had no case like this one, so this counts as unchecked."], "vertical_ionisation_energy_eV": {"ωB97M-V": 8.41, "PBE0-D3(BJ)": 7.75, "r²SCAN-D4": 7.42, "B2GP-PLYP-D3(BJ)": 8.11, "CCSD(T)": 8.34}, "Hartree–Fock_orbitals_[binding_eV,kinetic_eV,electrons]": [[9.2, 37.3, 2, "moved to the ionisation energy"], [9.6, 35.5, 4], [11.9, 42.5, 4], [12.9, 39.9, 2], [15.9, 34.0, 6], [25.9, 33.1, 4], [27.0, 24.3, 2], [28.5, 49.0, 2], [29.7, 39.7, 4], [47.6, 17.0, 2], [421.3, 602.0, 6]], "BEB_cross_section_Å²": {"10 eV": 0.392, "12 eV": 1.32, "15 eV": 3.1, "20 eV": 5.98, "30 eV": 9.7, "50 eV": 13.0, "70 eV": 13.7, "100 eV": 13.4, "200 eV": 10.6, "500 eV": 6.22, "1000 eV": 3.76}, "its_peak": {"eV": 74, "Å²": 13.8}, "BEB_rate_coefficient_for_Maxwellian_electrons_m³_per_s": {"kT = 2 eV": {"value": 6.6e-16, "with_the_methods'_highest_and_lowest_ionisation_energies": [6.6e-16, 9.6e-16]}, "kT = 3 eV": {"value": 4.3e-15, "with_the_methods'_highest_and_lowest_ionisation_energies": [4.3e-15, 5.4e-15]}, "kT = 5 eV": {"value": 2.3e-14, "with_the_methods'_highest_and_lowest_ionisation_energies": [2.3e-14, 2.7e-14]}, "kT = 10 eV": {"value": 1e-13, "with_the_methods'_highest_and_lowest_ionisation_energies": [1e-13, 1.1e-13]}}, "on_G₀W₀'s_levels": {"G₀W₀_levels_[binding_eV,kinetic_eV,electrons,make-up]": [[8.3, 38.4, 2, "97% N 2p"], [8.8, 36.1, 4, "85% N 2p"], [10.8, 43.5, 4, "67% N 2p"], [11.6, 40.6, 2, "72% N 2p"], [14.9, 34.8, 6, "63% N 2p, 33% H 1s"], [23.4, 41.1, 4, "37% La 5p, 31% N 2s"], [24.6, 49.7, 2, "60% N 2s, 29% H 1s"], [25.0, 24.3, 2, "99% La 5p"], [25.9, 32.6, 4, "55% La 5p, 30% N 2s"], [42.9, 17.2, 2, "96% La 5s", "DFT's"], [390.1, 601.4, 6, "100% N 1s", "DFT's"]], "BEB_cross_section_Å²": {"10 eV": 0.74, "12 eV": 2.03, "15 eV": 4.15, "20 eV": 7.44, "30 eV": 11.6, "50 eV": 15.1, "70 eV": 15.7, "100 eV": 15.1, "200 eV": 11.9, "500 eV": 6.9, "1000 eV": 4.16}, "its_peak": {"eV": 70, "Å²": 15.7}, "BEB_rate_coefficient_for_Maxwellian_electrons_m³_per_s": {"kT = 2 eV": 9.7e-16, "kT = 3 eV": 6e-15, "kT = 5 eV": 3e-14, "kT = 10 eV": 1.3e-13}, "agreement": "Its first level, at 8.30 eV, is 1% below ωB97M-V's vertical ionisation energy. Its peak is 14% above that on Hartree–Fock's levels, and its rate at kT = 3 eV is 38% above theirs."}, "in_ωB97M-V": {"dipole_moment_D": 0.03, "mean_polarisability_Å³": 11.9}, "atoms_in_ωB97X-D3(BJ)_Å": "La 0.000 0.000 0.000; N 1.710 0.521 -1.473; H 1.619 0.908 -2.406; H 2.707 0.411 -1.316; N 0.496 -0.866 2.091; H -0.162 -1.126 2.818; H 1.417 -1.060 2.469; N -2.205 0.365 -0.610; H -2.542 0.743 -1.489; H -3.032 0.184 -0.052", "run_times": ["ωB97X-D3(BJ) relaxations of a neutral species, with its vibrations, and its single points in four functionals and with spin–orbit coupling, and its ions at that structure, its Hartree–Fock orbitals and its dipole in small fields, in PySCF (10 atoms): 445 s on 4 vCPUs (AMD EPYC).", "ωB97X-D3(BJ) single points of a neutral and its cation, with the neutral's Hartree–Fock orbitals and G0W0 levels, in PySCF (10 atoms): 38 s on 4 vCPUs (AMD EPYC)."]}